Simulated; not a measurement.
{"material": "amorphous SiO₂/largely crystalline HfO₂ with an oxide layer of 75% Sr and 25% Mo", "family": "dipole layers between amorphous silica and largely crystalline hafnia", "design": {"dopant": "Sr", "codopant": "Mo", "share": 25}, "added_cations_1e14_per_cm2": {"Mo": 1.81, "Sr": 5.44}, "method": "Learned potentials made this structure. NEP89 quenched the two films, and PET-MAD relaxed them, and then, with every mass set to 25 u, melted the middle of the stack at 5000 K, held it at 3200 K for 4.5 ps, cooled it to 1400 K in 9 ps and then to 100 K, and relaxed it. r²SCAN at 500 eV (PAW, Γ point, dipole correction) then relaxed it for up to 12 steps, towards 0.12 eV/Å. Atoms tagged 0 stayed where the potentials put them, and those tagged 2 moved as one body. The undoped stacks' and crystalline oxides' values were calculated beforehand in the DFT code, with the same PAW files. A threshold shift is the vacuum step of a blank, which is the same stack with a layer of HfO₂, less this stack's.", "check_against_measurements": "This method missed its check: for six elements, differences between mean shifts were 0.32 V off, where 0.25 was allowed and predicting no change gives 0.44. That supports a large change's direction, and not its size. The other quantities are unchecked. No measured shift was compared for Mo. Measured with Sr alone, in other stacks: the most negative of five caps of unknown dose (Kirsch et al., Applied Physics Letters, 2008), whose shifts were 0.25 to 0.6 V in size (Sivasubramani et al., VLSI Symposium 2007).", "limits": "There is no silicon channel, gate metal or fixed charge, and the layer was put at the interface by hand. The potentials have no explicit long-range electrostatics. PET-MAD's energies favour large dipoles more than r²SCAN's do, so it probably exaggerates differences between layers. The slab's free faces can set its gap. The melt's height is fixed by an assumed volume for each oxide, which the added thickness mostly repeats.", "note": "This is one small glass. Its step scatters from glass to glass by 0.6 to 1.2 V, depending on the layer, so only the mean of many is a prediction. A state's shares are as the DFT code divides it among the atoms, and another division would give other shares.", "zero_of_the_shifts": "The blank only adds HfO₂ to HfO₂, which should shift nothing, yet its vacuum step lies 0.26 ± 0.05 V from that of the stack with no layer, for an unknown cause. So the zero of these shifts is unsure by about that much, and those from the blank were mostly more negative than the measured ones.", "threshold_shift_of_all_cells_V": {"mean": -0.851, "standard_error": 0.081, "cells": 127, "mean_from_the_stack_with_no_layer": -0.588}, "r2SCAN": {"vacuum_step_hafnia_less_silica_eV": 0.077, "slab_gap_eV": 2.959, "highest_filled_state_shares": {"O": 0.95, "Si": 0.0, "Hf": 0.05, "Sr": 0.0, "Mo": 0.0}, "lowest_empty_state_shares": {"O": 0.4, "Si": 0.01, "Hf": 0.03, "Sr": 0.01, "Mo": 0.55}, "threshold_shift_V": -1.626, "largest_force_left_eV_per_angstrom": 0.982, "dopants": {"Mo": {"effective_coordination_number": 3.88, "oxygen_bond_angstrom": 1.77, "share_of_its_oxygens_on_Si": 0.12, "share_of_its_oxygens_on_Hf": 0.25}, "Sr": {"effective_coordination_number": 5.33, "oxygen_bond_angstrom": 2.535, "share_of_its_oxygens_on_Si": 0.5, "share_of_its_oxygens_on_Hf": 0.42}}, "Si_O_Si_bridges": 41, "oxygens_on_one_Si": 14, "O_O_bonds": 0}, "structure_from_the_learned_potentials": {"cell_angstrom": [10.5, 10.5, 30.0], "elements": "O O Si O O O O O O O Si O O O Si Si O O Si Si O O Si Si O O Si O Si Si O Si Si Si Si Si O Si Si O Si O Si O O O O O Si O O O O O O Si O O O O O O O Si O O Si O O O O O Hf O O Hf O O O O O Hf Hf Hf O Hf O O O O Hf O O O Hf O O Hf Hf O O O O O O O Hf O O O Hf Hf Hf O O O O O O O O Hf O O O Hf Hf Hf O Hf O Hf O O Hf O O O O Hf Hf Hf O O O O Sr O O Sr O Sr O Sr O O Mo O Sr O O Mo Sr O", "tags": "01011101001011010000100101111100011100000000010100001111011111011111100021121221221111222221221111221121121221112112212122112112122221121122122111111111111111111111", "positions_angstrom": [[8.918, 8.432, 8.534], [1.745, 9.154, 15.593], [9.775, 1.052, 7.3], [7.923, 10.214, 10.23], [8.358, 7.993, 19.814], [5.458, 0.565, 11.188], [4.837, 8.443, 8.132], [0.101, 7.27, 13.03], [6.283, 1.078, 8.748], [0.777, 1.049, 6.713], [2.527, 0.02, 15.95], [5.702, 6.305, 5.703], [0.415, 9.643, 9.926], [5.1, 6.553, 10.149], [7.134, 6.383, 6.576], [1.117, 0.846, 12.56], [3.78, 4.45, 5.448], [2.109, 9.531, 5.588], [1.842, 8.138, 6.429], [5.511, 2.351, 8.102], [2.55, 1.188, 14.779], [2.535, 3.349, 7.402], [4.111, 5.93, 6.099], [8.104, 3.701, 10.65], [6.579, 3.515, 7.879], [2.673, 0.724, 12.024], [0.726, 0.783, 9.838], [4.214, 4.642, 11.759], [9.74, 8.396, 19.026], [9.242, 9.302, 9.91], [4.159, 5.885, 7.723], [8.142, 3.76, 7.601], [2.794, 3.078, 8.971], [0.069, 3.598, 12.902], [2.648, 4.94, 11.352], [9.811, 8.63, 12.836], [8.94, 2.442, 7.001], [2.239, 0.499, 6.286], [9.228, 8.556, 6.943], [8.087, 7.658, 6.174], [5.133, 6.892, 8.566], [8.111, 5.044, 6.576], [3.501, 2.99, 6.138], [4.367, 2.756, 9.171], [4.866, 2.257, 6.628], [0.555, 2.1, 13.471], [2.849, 6.98, 5.78], [6.883, 4.72, 10.956], [3.508, 9.333, 8.461], [3.264, 0.193, 7.567], [6.653, 6.576, 8.118], [2.259, 8.384, 7.998], [5.086, 7.268, 17.564], [9.239, 8.365, 11.247], [1.399, 4.236, 12.187], [3.988, 10.33, 11.472], [0.204, 7.961, 6.486], [2.334, 4.318, 9.857], [7.531, 2.206, 10.775], [4.033, 10.04, 16.294], [4.246, 9.199, 12.534], [10.058, 4.276, 14.239], [8.663, 4.085, 9.112], [6.778, 0.86, 10.279], [3.48, 9.766, 10.006], [0.274, 1.34, 11.256], [5.563, 5.603, 11.418], [1.946, 1.709, 9.347], [2.306, 6.48, 11.329], [9.102, 10.183, 6.691], [2.8, 1.732, 5.355], [9.939, 0.973, 8.92], [10.382, 7.93, 24.218], [5.114, 10.398, 20.951], [3.09, 9.724, 18.76], [6.882, 2.682, 24.221], [6.382, 2.36, 16.922], [1.635, 3.975, 24.592], [3.382, 1.206, 22.831], [2.123, 6.772, 17.296], [10.381, 9.181, 22.635], [3.382, 2.68, 24.218], [3.551, 9.066, 20.57], [3.525, 8.008, 16.632], [8.276, 2.95, 19.668], [1.671, 6.112, 19.062], [8.632, 1.536, 24.645], [3.382, 6.457, 22.833], [6.883, 6.456, 22.832], [8.631, 9.225, 24.593], [8.633, 5.344, 23.12], [5.457, 7.981, 20.338], [10.383, 6.459, 22.829], [1.631, 1.534, 24.643], [10.204, 3.782, 20.511], [6.805, 0.018, 15.275], [5.343, 2.747, 20.135], [8.726, 1.113, 19.014], [3.382, 7.93, 24.22], [5.132, 1.534, 24.644], [1.858, 10.27, 20.984], [0.51, 9.875, 12.966], [10.382, 1.208, 22.832], [7.078, 10.479, 18.763], [5.311, 2.433, 14.349], [5.133, 6.784, 24.645], [9.408, 3.41, 15.985], [6.881, 9.18, 22.636], [10.381, 3.931, 22.638], [2.787, 2.074, 19.563], [8.601, 5.934, 18.401], [6.946, 9.404, 20.475], [6.884, 7.929, 24.22], [0.475, 7.616, 19.659], [0.072, 1.928, 19.79], [5.128, 3.975, 24.593], [8.629, 3.976, 24.595], [0.892, 3.433, 16.519], [6.882, 1.207, 22.833], [5.086, 5.144, 21.05], [8.635, 6.784, 24.645], [5.132, 0.094, 23.12], [10.327, 4.987, 18.852], [1.57, 4.684, 20.825], [3.382, 3.93, 22.635], [3.537, 3.627, 20.485], [6.808, 3.999, 20.55], [1.631, 0.095, 23.117], [3.467, 4.894, 18.942], [5.132, 5.345, 23.12], [5.132, 9.224, 24.593], [8.631, 0.096, 23.12], [6.882, 3.929, 22.637], [4.108, 7.253, 14.952], [1.54, 0.594, 19.188], [1.63, 9.225, 24.591], [8.659, 5.064, 20.995], [9.169, 1.653, 17.067], [3.382, 9.179, 22.635], [10.382, 2.68, 24.221], [4.915, 6.379, 19.302], [1.631, 5.345, 23.12], [1.631, 6.784, 24.645], [8.466, 0.178, 20.958], [8.651, 9.004, 13.842], [10.112, 9.957, 18.68], [4.863, 1.056, 18.375], [9.401, 3.888, 11.667], [5.916, 6.331, 12.781], [10.471, 6.225, 10.879], [2.746, 4.082, 14.564], [6.131, 8.564, 13.839], [1.744, 0.88, 17.093], [2.396, 7.876, 13.355], [9.331, 7.659, 17.58], [8.111, 2.565, 14.643], [2.395, 2.85, 15.729], [3.711, 2.963, 16.814], [9.632, 9.77, 15.994], [3.088, 7.176, 20.04], [8.424, 4.899, 16.775], [6.62, 1.772, 15.3], [4.985, 4.989, 14.66], [6.754, 5.41, 19.046]]}, "structure_after_r2SCAN": {"cell_angstrom": [10.5, 10.5, 30.0], "elements": "O O Si O O O O O O O Si O O O Si Si O O Si Si O O Si Si O O Si O Si Si O Si Si Si Si Si O Si Si O Si O Si O O O O O Si O O O O O O Si O O O O O O O Si O O Si O O O O O Hf O O Hf O O O O O Hf Hf Hf O Hf O O O O Hf O O O Hf O O Hf Hf O O O O O O O Hf O O O Hf Hf Hf O O O O O O O O Hf O O O Hf Hf Hf O Hf O Hf O O Hf O O O O Hf Hf Hf O O O O Sr O O Sr O Sr O Sr O O Mo O Sr O O Mo Sr O", "tags": "01011101001011010000100101111100011100000000010100001111011111011111100021121221221111222221221111221121121221112112212122112112122221121122122111111111111111111111", "positions_angstrom": [[8.918, 8.432, 8.534], [2.258, 9.276, 15.55], [9.775, 1.052, 7.3], [7.947, 10.21, 10.215], [8.974, 7.945, 19.77], [5.495, 0.504, 11.182], [4.837, 8.443, 8.132], [0.228, 7.323, 13.088], [6.283, 1.078, 8.748], [0.777, 1.049, 6.713], [3.124, 0.108, 15.847], [5.702, 6.305, 5.703], [0.435, 9.639, 9.9], [5.154, 6.574, 10.148], [7.134, 6.383, 6.576], [1.223, 0.837, 12.534], [3.78, 4.45, 5.448], [2.109, 9.531, 5.588], [1.842, 8.138, 6.429], [5.511, 2.351, 8.102], [3.129, 1.305, 14.686], [2.535, 3.349, 7.402], [4.111, 5.93, 6.099], [8.14, 3.699, 10.665], [6.579, 3.515, 7.879], [2.751, 0.746, 11.976], [0.726, 0.779, 9.84], [4.263, 4.603, 11.59], [10.374, 8.302, 19.004], [9.264, 9.287, 9.927], [4.159, 5.885, 7.723], [8.142, 3.76, 7.601], [2.794, 3.078, 8.971], [0.193, 3.582, 12.872], [2.714, 4.957, 11.272], [9.931, 8.678, 12.906], [8.94, 2.442, 7.001], [2.239, 0.499, 6.286], [9.228, 8.556, 6.943], [8.087, 7.658, 6.174], [5.133, 6.892, 8.566], [8.111, 5.044, 6.576], [3.501, 2.99, 6.138], [4.367, 2.756, 9.171], [4.866, 2.257, 6.628], [0.839, 2.131, 13.455], [2.849, 6.98, 5.78], [6.957, 4.755, 10.959], [3.508, 9.333, 8.461], [3.264, 0.193, 7.567], [6.653, 6.576, 8.118], [2.259, 8.384, 7.998], [5.556, 7.017, 17.404], [9.295, 8.425, 11.324], [1.476, 4.247, 12.123], [4.018, 10.288, 11.458], [0.204, 7.961, 6.486], [2.322, 4.351, 9.791], [7.536, 2.207, 10.777], [4.62, 10.103, 16.191], [4.213, 9.124, 12.486], [10.25, 4.284, 14.214], [8.663, 4.085, 9.112], [6.797, 0.855, 10.276], [3.479, 9.777, 9.989], [0.286, 1.29, 11.282], [5.598, 5.588, 11.427], [1.935, 1.72, 9.352], [2.355, 6.493, 11.3], [9.102, 10.183, 6.691], [2.8, 1.732, 5.355], [9.939, 0.973, 8.92], [11.037, 7.804, 24.154], [5.755, 10.315, 20.914], [3.722, 9.584, 18.633], [7.536, 2.557, 24.157], [6.781, 2.419, 16.347], [2.29, 3.85, 24.528], [4.037, 1.081, 22.767], [2.649, 6.799, 17.285], [11.035, 9.056, 22.571], [4.037, 2.555, 24.154], [4.202, 9.004, 20.498], [4.041, 8.105, 16.747], [8.93, 2.867, 19.599], [2.296, 6.046, 19.043], [9.287, 1.411, 24.581], [4.037, 6.332, 22.769], [7.538, 6.331, 22.768], [9.285, 9.1, 24.529], [9.287, 5.219, 23.056], [6.096, 7.963, 20.103], [11.038, 6.334, 22.765], [2.286, 1.409, 24.579], [10.872, 3.679, 20.455], [6.445, 0.464, 14.159], [5.996, 2.711, 19.967], [9.367, 1.009, 18.989], [4.037, 7.805, 24.156], [5.786, 1.409, 24.58], [2.52, 10.182, 20.893], [0.633, 9.9, 13.034], [11.036, 1.083, 22.768], [7.656, 10.466, 18.701], [6.061, 3.306, 13.746], [5.787, 6.659, 24.581], [9.782, 3.218, 15.926], [7.536, 9.055, 22.572], [11.036, 3.806, 22.574], [3.468, 1.972, 19.515], [9.278, 5.811, 18.432], [7.559, 9.358, 20.403], [7.538, 7.804, 24.156], [1.085, 7.509, 19.672], [0.733, 1.838, 19.705], [5.783, 3.85, 24.529], [9.283, 3.851, 24.531], [1.271, 3.354, 16.333], [7.537, 1.082, 22.769], [5.724, 5.055, 20.981], [9.289, 6.659, 24.581], [5.787, -0.031, 23.056], [11.027, 4.867, 18.799], [2.228, 4.593, 20.79], [4.036, 3.805, 22.571], [4.184, 3.545, 20.425], [7.457, 3.92, 20.486], [2.286, -0.03, 23.053], [4.074, 4.822, 18.888], [5.786, 5.22, 23.056], [5.786, 9.099, 24.529], [9.285, -0.03, 23.056], [7.536, 3.804, 22.573], [4.479, 7.439, 14.995], [2.198, 0.531, 19.116], [2.285, 9.1, 24.527], [9.322, 4.989, 20.884], [9.688, 1.481, 17.006], [4.037, 9.054, 22.571], [11.037, 2.555, 24.157], [5.548, 6.282, 19.236], [2.286, 5.22, 23.056], [2.286, 6.659, 24.581], [9.121, 0.088, 20.876], [8.814, 9.031, 13.964], [10.768, 9.85, 18.613], [5.5, 1.133, 18.121], [9.466, 3.841, 11.667], [5.914, 6.342, 12.779], [10.513, 6.233, 11.008], [3.142, 4.242, 14.448], [6.263, 8.61, 13.618], [2.436, 0.957, 17.064], [2.604, 7.653, 13.476], [9.979, 7.53, 17.566], [8.747, 2.217, 14.391], [2.856, 2.966, 15.574], [4.189, 3.208, 16.642], [10.252, 9.614, 15.995], [3.745, 7.098, 20.01], [8.966, 4.73, 16.853], [6.955, 2.075, 14.622], [5.394, 5.241, 15.163], [7.387, 5.358, 19.015]]}, "run_times": ["melt and quench of 2 cells with the learned potential PET-MAD, 64 runs (164 atoms): 2,013 to 4,847 s each on 4 vCPUs (AMD EPYC, Intel Xeon).", "r²SCAN relaxation, 128 runs (164 atoms): 104 to 1,006 s each on 16 vCPUs (AMD EPYC, Intel Xeon).", "HSE06 single point, 4 runs (164 atoms): 482 to 941 s each on 16 vCPUs (AMD EPYC, Intel Xeon)."]}